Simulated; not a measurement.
{"formula": "K4Ac3NpTe8", "space_group": "R-3m", "property": "Mössbauer parameters", "of": {"nucleus": "237Np"}, "method": {"name": "r²SCAN+rVV10", "program": "dft", "known_error": "In our tests its isomer shifts missed 6 measured ones by 6 mm/s on average, of a range of 92."}, "notes": ["The parameters are for atoms at rest. They are calculated with harder PAW data than usual. Velocities are for the γ ray of 59.54 keV. The coupling is eQVzz, for the ground level's tabulated quadrupole moment Q of +3886 mb (Stone, IAEA, INDC(NDS)-0833, 2021).", "The isomer shift is against NpAl₂, from the density at the nucleus by a straight line that is fitted to the measured shifts of 6 sites. So few sites, of which only one is in a metal, make the known error itself unsure. The one of Np(VI) was missed by 16 mm/s when it was left out of the fit. We haven't compared this nucleus's calculated couplings with measured ones.", "Spin–orbit coupling is left out, which can move the gradients at and beside Np and Te. In our tests it moved some heavy elements' by next to nothing, and Bi's in Bi₂Se₃ by over half.", "The gradients are those of the magnetic state, whose order, uneven filling of the orbitals or slight distortion can give a site a gradient or an asymmetry that the structure's symmetry forbids.", "The remaining notes are on the crystal's structure and ground state.", "A partly filled 5f shell has several states in r²SCAN, and a calculation can end in one that is up to 0.1 eV per atom above the lowest, with another gap and another ranking of the magnetic orders.", "The ground state's moments on neptunium are the spins alone, without the orbital moments that spin–orbit coupling brings. The real moments on neptunium, and their order, may be quite different, or they may vanish.", "With moments on an open 5f shell, the gap in r²SCAN+rVV10 was typically one to two thirds of HSE06's in our tests, both without spin–orbit coupling, which may narrow them.", "With spin–orbit coupling a gap in r²SCAN+rVV10 is usually too narrow, so it needn't be nearer the real one than the gap without.", "r²SCAN+rVV10 can choose the wrong magnetic order, or give one to a crystal that really has none."], "caution": "The crystal's structure or ground state is in some doubt; see the notes after the results.", "structure": {"cell": {"a": 9.535, "c": 24.257}, "sites": [["K", "3a", 0, 0, 0], ["K", "9e", 0.5, 0, 0], ["Ac", "9d", 0.5, 0, 0.5], ["Np", "3b", 0, 0, 0.5], ["Te", "6c", 0, 0, 0.2434], ["Te", "18h", 0.1614, 0.8386, 0.5743]], "relaxed_in": "r²SCAN+rVV10", "starting_structure": "a calculated one from the Alexandria database"}, "values": {"sites": {"Np": {"isomer_shift_mm_per_s": 27, "quadrupole_coupling_mm_per_s": null}}}, "ground_state": {"method": "r²SCAN+rVV10", "program": "dft", "energy_above_hull_meV_per_atom": 0, "magnetic_order": "ferromagnetic", "kind_of_order_is_decided_in_this_method": false}, "notes_on_the_results": {"notes": ["At Np the calculation gives a quadrupole coupling eQVzz of −7.68 mm/s, from Vzz = −3.93 along c and η = 0, with Vzz in 10²¹ V/m².", "No quadrupole coupling is given as a value, since the f shell may be partly filled, and this calculation can't be relied on for which of its orbitals are filled.", "No hyperfine field is given, since at Np it usually comes mostly from the 5f electrons' orbital moment, which needs spin–orbit coupling.", "The remaining notes are on the crystal's structure and ground state.", "The magnetic order is undecided, since the lowest states are too close to rank with confidence.", "The gap depends on the order: in r²SCAN+rVV10 and on the same k-points, another state, with opposed spins and no net moment, has a gap that is 0.09 eV wider."]}, "run_times": {"this_property": ["r²SCAN+rVV10 single point with electric field gradients (16 atoms, 4×4×4 k-mesh, spin-polarised, 800 eV cutoff): 1.8 min on 16 vCPUs (AMD EPYC)."]}}